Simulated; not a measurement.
{"formula": "C19H14N2", "space_group": "P-1", "property": "electric field gradients and quadrupole couplings", "method": {"name": "r²SCAN+rVV10", "program": "dft", "known_error": "In our tests on 74 crystals, 83 quadrupole couplings of various elements lay typically 10% from the measured ones, and within 25% four times in five, though small ones can be far off."}, "notes": ["The gradients are for atoms at rest. Vzz is the tensor's principal value of largest size. A coupling is the size of eQVzz/h, for the isotope's tabulated quadrupole moment Q (Stone, IAEA, INDC(NDS)-0833, 2021). A site's number counts its element's sites in the structure's order.", "Our tests had no ²H, and no ¹⁴N in a molecule. Where water or a CH₃, NH₃ or NH₄ group turns, a measured coupling is an average, and can be far smaller.", "The remaining notes are on the crystal's structure and ground state.", "In a crystal of molecules, the gap in r²SCAN+rVV10 was typically 35 to 45% narrower than by G₀W₀ in our tests."], "structure": {"cell": {"a": 7.908, "b": 9.691, "c": 9.774, "alpha": 63.08, "beta": 84.7, "gamma": 86.44}, "sites": [["C", "2i", 0.0127, 0.3007, 0.2187], ["C", "2i", 0.0595, 0.8099, 0.1694], ["C", "2i", 0.0612, 0.7458, 0.3295], ["C", "2i", 0.0778, 0.1576, 0.3212], ["C", "2i", 0.0832, 0.2034, 0.8953], ["C", "2i", 0.082, 0.329, 0.5763], ["C", "2i", 0.1133, 0.4303, 0.1591], ["C", "2i", 0.2095, 0.7531, 0.3976], ["C", "2i", 0.2239, 0.3415, 0.6424], ["C", "2i", 0.2262, 0.2801, 0.8024], ["C", "2i", 0.2418, 0.1467, 0.3668], ["C", "2i", 0.2795, 0.4202, 0.2016], ["C", "2i", 0.3414, 0.2771, 0.3087], ["C", "2i", 0.3584, 0.93, 0.7868], ["C", "2i", 0.3774, 0.2951, 0.8715], ["C", "2i", 0.3849, 0.5597, 0.1316], ["C", "2i", 0.4247, 0.8045, 0.931], ["C", "2i", 0.4304, 0.1765, 0.0089], ["C", "2i", 0.4727, 0.429, 0.8], ["H", "2i", 0.0008, 0.0554, 0.3657], ["H", "2i", 0.0645, 0.5416, 0.0787], ["H", "2i", 0.0818, 0.1585, 1.0191], ["H", "2i", 0.0805, 0.3763, 0.4527], ["H", "2i", 0.1153, 0.6887, 0.8173], ["H", "2i", 0.1711, 0.8662, 0.0972], ["H", "2i", 0.2359, 0.9753, 0.813], ["H", "2i", 0.2934, 0.0357, 0.4462], ["H", "2i", 0.3359, 0.3963, 0.5693], ["H", "2i", 0.3357, 0.8832, 0.7076], ["H", "2i", 0.3618, 0.0694, 0.0685], ["H", "2i", 0.4452, 0.0261, 0.7291], ["H", "2i", 0.4347, 0.5237, 0.6936], ["H", "2i", 0.4683, 0.2661, 0.3459], ["N", "2i", 0.3308, 0.7569, 0.4537], ["N", "2i", 0.3355, 0.6749, -0.0006]], "relaxed_in": "r²SCAN+rVV10", "starting_structure": "a measured one from the Crystallography Open Database"}, "values": {"sites": {"C1": {"Vzz_1e21_V_per_m2": 3.27, "asymmetry": 0.02}, "C2": {"Vzz_1e21_V_per_m2": 3.05, "asymmetry": 0.24}, "C3": {"Vzz_1e21_V_per_m2": -2.03, "asymmetry": 0.13}, "C4": {"Vzz_1e21_V_per_m2": 3.02, "asymmetry": 0.18}, "C5": {"Vzz_1e21_V_per_m2": 2.8, "asymmetry": 0.07}, "C6": {"Vzz_1e21_V_per_m2": 3.32, "asymmetry": 0.28}, "C7": {"Vzz_1e21_V_per_m2": 3.26, "asymmetry": 0.11}, "C8": {"Vzz_1e21_V_per_m2": -3.75, "asymmetry": 0.05}, "C9": {"Vzz_1e21_V_per_m2": 2.9, "asymmetry": 0.09}, "C10": {"Vzz_1e21_V_per_m2": 3.09, "asymmetry": 0.27}, "C11": {"Vzz_1e21_V_per_m2": 3.01, "asymmetry": 0.09}, "C12": {"Vzz_1e21_V_per_m2": 2.69, "asymmetry": 0.43}, "C13": {"Vzz_1e21_V_per_m2": 3.01, "asymmetry": 0.08}, "C14": {"Vzz_1e21_V_per_m2": 0.69, "asymmetry": 0.71}, "C15": {"Vzz_1e21_V_per_m2": 3.27, "asymmetry": 0.35}, "C16": {"Vzz_1e21_V_per_m2": 2.84, "asymmetry": 0.47}, "C17": {"Vzz_1e21_V_per_m2": 3.08, "asymmetry": 0.44}, "C18": {"Vzz_1e21_V_per_m2": 2.29, "asymmetry": 0.25}, "C19": {"Vzz_1e21_V_per_m2": 2.54, "asymmetry": 0.06}, "H1": {"Vzz_1e21_V_per_m2": 2.87, "asymmetry": 0.05, "isotope": "2H", "quadrupole_coupling_size_MHz": 0.198, "highest_NQR_line_MHz": 0.151}, "H2": {"Vzz_1e21_V_per_m2": 2.89, "asymmetry": 0.04, "isotope": "2H", "quadrupole_coupling_size_MHz": 0.2, "highest_NQR_line_MHz": 0.152}, "H3": {"Vzz_1e21_V_per_m2": 2.84, "asymmetry": 0.07, "isotope": "2H", "quadrupole_coupling_size_MHz": 0.196, "highest_NQR_line_MHz": 0.15}, "H4": {"Vzz_1e21_V_per_m2": 2.82, "asymmetry": 0.06, "isotope": "2H", "quadrupole_coupling_size_MHz": 0.195, "highest_NQR_line_MHz": 0.149}, "H5": {"Vzz_1e21_V_per_m2": 2.74, "asymmetry": 0.07, "isotope": "2H", "quadrupole_coupling_size_MHz": 0.189, "highest_NQR_line_MHz": 0.145}, "H6": {"Vzz_1e21_V_per_m2": 2.9, "asymmetry": 0.07, "isotope": "2H", "quadrupole_coupling_size_MHz": 0.201, "highest_NQR_line_MHz": 0.154}, "H7": {"Vzz_1e21_V_per_m2": 2.78, "asymmetry": 0.03, "isotope": "2H", "quadrupole_coupling_size_MHz": 0.192, "highest_NQR_line_MHz": 0.145}, "H8": {"Vzz_1e21_V_per_m2": 2.88, "asymmetry": 0.06, "isotope": "2H", "quadrupole_coupling_size_MHz": 0.199, "highest_NQR_line_MHz": 0.152}, "H9": {"Vzz_1e21_V_per_m2": 2.86, "asymmetry": 0.07, "isotope": "2H", "quadrupole_coupling_size_MHz": 0.197, "highest_NQR_line_MHz": 0.152}, "H10": {"Vzz_1e21_V_per_m2": 2.81, "asymmetry": 0.03, "isotope": "2H", "quadrupole_coupling_size_MHz": 0.194, "highest_NQR_line_MHz": 0.147}, "H11": {"Vzz_1e21_V_per_m2": 2.91, "asymmetry": 0.08, "isotope": "2H", "quadrupole_coupling_size_MHz": 0.201, "highest_NQR_line_MHz": 0.155}, "H12": {"Vzz_1e21_V_per_m2": 2.76, "asymmetry": 0.04, "isotope": "2H", "quadrupole_coupling_size_MHz": 0.191, "highest_NQR_line_MHz": 0.145}, "H13": {"Vzz_1e21_V_per_m2": 2.81, "asymmetry": 0.08, "isotope": "2H", "quadrupole_coupling_size_MHz": 0.194, "highest_NQR_line_MHz": 0.149}, "H14": {"Vzz_1e21_V_per_m2": 2.84, "asymmetry": 0.07, "isotope": "2H", "quadrupole_coupling_size_MHz": 0.196, "highest_NQR_line_MHz": 0.151}, "N1": {"Vzz_1e21_V_per_m2": -7.91, "asymmetry": 0.14, "Vzz_axis": "towards a neighbouring C", "isotope": "14N", "quadrupole_coupling_size_MHz": 3.91, "highest_NQR_line_MHz": 3.07}, "N2": {"Vzz_1e21_V_per_m2": -9.44, "asymmetry": 0.18, "Vzz_axis": "at 59° to its shortest bond (to C)", "isotope": "14N", "quadrupole_coupling_size_MHz": 4.66, "highest_NQR_line_MHz": 3.71}}}, "ground_state": {"method": "r²SCAN+rVV10", "program": "dft", "energy_above_hull_meV_per_atom": 187, "magnetic_order": "none"}, "notes_on_the_results": {"notes": ["By Löwdin's projections, N1's p orbital along the axis of Vzz holds 1.49 electrons, and the two across it 1.12 each on average; N2's p orbital along the axis of Vzz holds 1.61 electrons, and the two across it 1.15 each on average. These counts move charge from anions to cations, so they compare only between sites with like neighbours, and to about 0.03 electron. In our tests such counts followed large changes of a gradient, but not always those of about 10%.", "The remaining notes are on the crystal's structure and ground state.", "Its volume ends 5% smaller than in the measured structure from which it began. The calculation leaves out thermal and zero-point expansion."]}, "run_times": {"this_property": ["r²SCAN+rVV10 single point with electric field gradients (70 atoms, 64 k-points): 24 s on 16 vCPUs (AMD EPYC).", "r²SCAN+rVV10 single point (70 atoms, 64 k-points): 50 s on 16 vCPUs (AMD EPYC).", "Together these used 20 vCPU-minutes."]}}